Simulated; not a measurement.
{"formula": "HfZrO4", "space_group": "I4_1md", "property": "effective masses", "method": {"name": "r²SCAN without spin–orbit coupling or phonons, as the bare bands' conductivity masses, averaged over each edge's carriers at 300 K", "program": "The DFT code and BoltzTraP2 26.3.1", "known_error": "In our tests against HSE06 with spin–orbit coupling, r²SCAN's mean masses were 8% off for the electrons of 12 semiconductors and 13% off for the holes of nine, which were mostly too light."}, "notes": ["A carrier's mass is the harmonic mean over directions.", "The distance to the next band is the least at one k-point, among the states within 0.1 eV of the edge.", "The remaining notes are on the crystal's structure and ground state.", "The gap in r²SCAN is typically 20 to 30% too narrow, by our tests."], "values": {"electron_mass_mₑ": 1.0, "electron_masses_by_direction_mₑ": {"in the ab plane": 1.2, "along c": 0.79}, "electron_density_of_states_mass_mₑ": 3.2, "effective_density_of_conduction_states_at_300_K_per_cm3": 1.4e+20, "conduction_bottom_at": "Γ", "distance_to_the_next_conduction_band_eV": 0.0, "hole_mass_mₑ": 2.0, "hole_masses_by_direction_mₑ": {"in the ab plane": 1.9, "along c": 2.1}, "hole_density_of_states_mass_mₑ": 2.0, "effective_density_of_valence_states_at_300_K_per_cm3": 7.1e+19, "valence_top_at": "Γ", "distance_to_the_next_valence_band_eV": 0.45}, "structure": {"cell": {"a": 6.863, "c": 6.478}, "sites": [["Hf", "4a", 0, 0, 0], ["Zr", "4a", 0, 0, 0.5], ["O", "8b", 0, 0.1942, 0.7518], ["O", "8b", 0, 0.195, 0.2479]], "relaxed_in": "r²SCAN", "starting_structure": "a calculated one from the Alexandria database"}, "ground_state": {"method": "r²SCAN", "program": "dft", "energy_above_hull_meV_per_atom": 52, "magnetic_order": "none"}, "notes_on_the_results": {"notes": ["The remaining notes are on the crystal's structure and ground state.", "Another structure of this formula, one from the Materials Project in space group I4_1md too but with its atoms arranged differently, lies 14 meV per atom below the crystal."]}, "run_times": {"this_property": ["r²SCAN single point with band energies (12 atoms, 4×4×4 k-mesh, bands at 40 k-points): 12 s on 4 vCPUs (AMD EPYC).", "r²SCAN single point with band energies, 5 runs (12 atoms, 4×4×4 k-mesh): from 9 s (bands at 249 k-points) to 16 s (bands at 320 k-points) on 16 vCPUs (AMD EPYC), summing to 61 s.", "BoltzTraP2, band interpolation and Boltzmann transport (12 atoms, 7 bands, 701 irreducible k-points): 33 s on 4 vCPUs (AMD EPYC).", "Together these used 19 vCPU-minutes."]}}